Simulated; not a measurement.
{"formula": "KCrAs2OSe6", "space_group": "C2", "property": "Bader charges", "method": {"name": "r²SCAN+rVV10, with Bader's analysis of the density", "program": "our DFT code", "known_error": "In our tests on over 100 crystals, our DFT code's and VASP's mean charges of an element differed by 0.01 e in the median, and by about 0.3 e at most, in perchlorates, where our DFT code's match a calculation with all the electrons."}, "notes": ["Sites are numbered by element in the order of the structure's list, and are given only where an element's atoms differ by 0.05 e or more.", "A Bader charge is not an oxidation state: in a salt it's usually smaller, and in an alloy it also counts how the atoms share the space.", "Our own script averages the atoms' charges, and gives any maximum of the density on a bond between two like atoms of a non-metal or metalloid to those atoms.", "The remaining notes are on the crystal's structure and ground state.", "Without a U, the gap in r²SCAN+rVV10 of a compound with moments on an open d shell can be several times too narrow.", "r²SCAN+rVV10 can choose the wrong magnetic order, or give one to a crystal that really has none."], "caution": "The crystal's structure or ground state is in some doubt; see the notes after the results.", "values": {"mean_charges_e": {"K": 0.86, "Cr": 1.27, "As": 1.05, "O": -1.17, "Se": -0.51}, "charges_of_unlike_sites_e": {"Se1": -0.54, "Se2": -0.51, "Se3": -0.49}, "mean_basin_volumes_Å3": {"K": 24.0, "Cr": 10.8, "As": 15.8, "O": 16.9, "Se": 34.2}}, "structure": {"cell": {"a": 8.562, "b": 10.757, "c": 6.458, "beta": 100.54}, "sites": [["K", "2a", 0, 0, 0], ["Cr", "2b", 0, 0.4739, 0.5], ["As", "4c", 0.1914, 0.8101, 0.57], ["O", "2b", 0, 0.8853, 0.5], ["Se", "4c", 0.1547, 0.6318, 0.7519], ["Se", "4c", 0.1718, 0.4614, 0.2225], ["Se", "4c", 0.1836, 0.3106, 0.716]], "relaxed_in": "r²SCAN+rVV10", "starting_structure": "a calculated one from the Open Quantum Materials Database"}, "ground_state": {"method": "r²SCAN+rVV10", "program": "our DFT code", "energy_above_hull_meV_per_atom": 156, "magnetic_order": "antiferromagnetic"}, "notes_on_the_results": {"notes": ["The remaining notes are on the crystal's structure and ground state.", "The crystal's relaxation moved far from the starting structure."]}, "run_times": {"this_property": ["Our DFT code, r²SCAN+rVV10 single point with Bader charges (22 atoms, 72 k-points, spin-polarised): 51 s on 16 vCPUs (AMD EPYC)."]}}